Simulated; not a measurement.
{"material": "rutile TiO₂ with 1 Nd for Ti and 1 F for O in 16 formula units, in the lowest arrangement found, stress-free", "wanted": "its energy against competing phases", "series": ["rutile TiO₂ with 1 M for Ti and 1 F for O in 16 formula units, in the lowest arrangement found, stress-free: M changes", "rutile TiO₂ with n times 1 Nd for Ti and 1 F for O, in the lowest arrangement found, stress-free: the share changes", "rutile TiO₂ with 1 Nd for Ti in 16 formula units, made neutral, in the lowest arrangement found, stress-free: what makes it neutral changes"], "method": "Plane-wave PAW DFT in VASP 6.6.1 (a patched build, r10 and r13), at 0 K and without spin, in a neutral periodic cell, Ti₁₅NdO₃₁F. It has a cutoff of 600 eV, mostly the GW potentials, a correction for Pulay stress, and 8 k-points, moved a quarter of a step off Γ. The 4f shell of Nd is held in the core. The learned potential PET-MAD relaxed all 8 distinct arrangements of the added and missing atoms. It then searched for distortions from 178 shaken starts, and PBEsol relaxed its lowest 6 minima and went on from the lowest. The arrangements had two searches, of which the second and longer favoured symmetric ones, and replaced the first only if PBEsol put it 3 meV per formula unit lower. Each functional relaxed the atoms and the lattice itself, and went on downhill wherever a vibration at Γ was unstable, alone or with a strain, whose stiffness was taken from the learned potential. So only distortions with this cell's period were tried. PBEsol then relaxed the cell again from the forms into which a field of 1 MV/cm, in any functional, had switched it while storing under a quarter of its work, and from each minimum of a later search that had been lower, though by under 3 meV per formula unit. Its lowest may have another arrangement of the atoms, and the other functionals went on from that one. Each other phase has its own search and relaxations, in a cell and on a k-mesh of its own. The α-PbO₂-type cell had no test of its vibrations in DFT. HSE06's energies are for the r²SCAN+rVV10 structures, as PBEsol's on a fine k-mesh plus the hybrid's change from it on a coarse one.", "definitions": "A formula unit is that of the undoped host, TiO₂, with its share of any added or missing atoms. Energies have no zero-point or thermal part, and no surfaces. A cell's framework is the bonds of the cations on Ti's sites, up to 1.3 times each one's mean length. The cell counts as its phase while it keeps most of the ideal framework's bonds, gains few others, and keeps roughly its shape, so it may be tilted, distorted, or rebuilt around a dopant. Coordinations are Hoppe's effective ones.", "known_errors": ["Against measurements, where the first method is judged by marks that were set beforehand.", "The enthalpy from undoped rutile to anatase, brookite and α-PbO₂-type TiO₂, in r²SCAN+rVV10, PBEsol, the LDA and HSE06: 3 changes are off by 169%, 287%, 240% and 305% of their mean size (mark 50%); the sign is right in 0, 0, 0 and 0 of 3 (mark 100%). That misses.", "Every method here puts undoped anatase, brookite and α-PbO₂-type TiO₂ below rutile, though all three are measured to lie above it.", "In four cases, finer k-meshes moved these energies by up to 1.5 meV per formula unit (6% of that difference), and HSE06's by up to 4 meV (1% of that one).", "A doped cell is one arrangement, and not an average over them. So the arrangement, and the cell's shape, can decide the sign of a change, and of a trend with the share.", "The learned potential slightly favours polar forms. Of the first 135 cells that were searched again from another seed, two ended lower, by 1 and 4 meV per formula unit. "], "the anatase phase's energy over the rutile one's, in meV per formula unit": {"r²SCAN+rVV10": -11.3, "PBEsol": -70.9, "LDA": -39.2, "HSE06": -107.8, "methods_agree_on_the_sign": "yes"}, "the α-PbO₂-type phase's energy over the rutile one's, in meV per formula unit": {"r²SCAN+rVV10": -48.4, "PBEsol": -40.8, "LDA": -46.5, "HSE06": -31.0, "methods_agree_on_the_sign": "yes"}, "changes": {"from": "rutile TiO₂, stress-free", "the anatase phase's energy over the rutile one's, in meV per formula unit": {"r²SCAN+rVV10": -7.0, "PBEsol": -8.1, "LDA": -4.6, "HSE06": -16.5, "methods_agree_on_the_sign": "yes"}, "the α-PbO₂-type phase's energy over the rutile one's, in meV per formula unit": {"r²SCAN+rVV10": -21.8, "PBEsol": -18.4, "LDA": -18.0, "HSE06": -24.8, "methods_agree_on_the_sign": "yes"}}, "each_phase_in_r²SCAN+rVV10": {"rutile": {"space_group": "Cm", "a_b_c_A": [4.62, 4.62, 3.003], "volume_per_formula_unit_A3": 32.05, "mean_bond_A_and_coordination": {"Ti": [1.953, 5.8], "Nd": [2.276, 6.1]}, "framework's_bonds": {"ideal": 96, "lost": 0, "new": 2}, "largest_shift_from_an_ideal_site_A": 0.52, "HSE06_gap_eV": 3.47}, "anatase": {"space_group": "P1", "a_b_c_A": [3.778, 3.802, 9.879], "volume_per_formula_unit_A3": 35.47, "mean_bond_A_and_coordination": {"Ti": [1.941, 5.8], "Nd": [2.282, 5.8]}, "framework's_bonds": {"ideal": 96, "lost": 1, "new": 0}, "largest_shift_from_an_ideal_site_A": 0.78, "HSE06_gap_eV": 3.68}, "α-PbO₂-type": {"space_group": "P1", "a_b_c_A": [4.613, 5.528, 4.948], "volume_per_formula_unit_A3": 31.54, "mean_bond_A_and_coordination": {"Ti": [1.937, 5.4], "Nd": [2.309, 6.2]}, "framework's_bonds": {"ideal": 96, "lost": 0, "new": 2}, "largest_shift_from_an_ideal_site_A": 0.52, "HSE06_gap_eV": 4.21}}, "notes_on_the_results": {"doubts": ["The rutile cell is partly rebuilt, since its framework has 2 bonds that the ideal phase lacks.", "The α-PbO₂-type cell is partly rebuilt, since its framework has 2 bonds that the ideal phase lacks."]}, "run_times": ["a search with the learned potential PET-MAD, 3 runs (48 atoms): 153 to 372 s each on 16 vCPUs (AMD EPYC, Intel Xeon).", "a search with the learned potential PET-MAD, 3 runs (48 atoms): 171 to 391 s each on 32 vCPUs (AMD EPYC, Intel Xeon).", "PBEsol relaxation in VASP, 28 runs (48 atoms): 114 to 1,760 s each on 32 vCPUs (AMD EPYC, Intel Xeon).", "PBEsol forces on displaced atoms in VASP, 87 runs (48 atoms): 990 to 3,306 s each on 32 vCPUs (AMD EPYC, Intel Xeon).", "r²SCAN+rVV10 relaxation in VASP, 14 runs (48 atoms): 589 to 2,358 s each on 32 vCPUs (AMD EPYC, Intel Xeon).", "PBEsol permittivity and Born charges by perturbation theory in VASP, 7 runs (48 atoms): 2,056 to 6,620 s each on 32 vCPUs (AMD EPYC, Intel Xeon).", "r²SCAN+rVV10 forces on displaced atoms in VASP, 50 runs (48 atoms): 792 to 5,434 s each on 32 vCPUs (AMD EPYC, Intel Xeon).", "r²SCAN+rVV10 relaxation under constant forces in VASP, 26 runs (48 atoms): 1,016 to 5,415 s each on 32 vCPUs (AMD EPYC, Intel Xeon).", "PBEsol relaxation under constant forces in VASP, 12 runs (48 atoms): 622 to 1,381 s each on 32 vCPUs (AMD EPYC, Intel Xeon).", "LDA relaxation in VASP, 6 runs (48 atoms): 170 to 1,213 s each on 32 vCPUs (AMD EPYC, Intel Xeon).", "LDA forces on displaced atoms in VASP, 22 runs (48 atoms): 244 to 3,228 s each on 32 vCPUs (AMD EPYC, Intel Xeon).", "LDA permittivity and Born charges by perturbation theory in VASP, 3 runs (48 atoms): 2,366 to 9,118 s each on 32 vCPUs (AMD EPYC, Intel Xeon).", "LDA relaxation under constant forces in VASP, 11 runs (48 atoms): 522 to 1,382 s each on 32 vCPUs (AMD EPYC, Intel Xeon).", "r²SCAN+rVV10 levels on a fine mesh in VASP (48 atoms): 1,108 s on 32 vCPUs (AMD EPYC).", "PBEsol levels on a fine mesh in VASP, 4 runs (48 atoms): 555 to 882 s each on 32 vCPUs (AMD EPYC, Intel Xeon).", "LDA levels on a fine mesh in VASP (48 atoms): 1,197 s on 32 vCPUs (Intel Xeon).", "HSE06 single point in VASP, 3 runs (48 atoms): 1,372 to 1,591 s each on 32 vCPUs (AMD EPYC, Intel Xeon).", "dielectric-dependent hybrid single point in VASP (48 atoms): 2,094 s on 32 vCPUs (Intel Xeon)."]}